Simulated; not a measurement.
{"formula": "K2C2O4·H2O", "space_group": "C2/c", "property": "refractive index and optical absorption", "method": {"name": "r²SCAN by independent particles, moved to HSE06's gap, without excitons, local fields, phonons or spin–orbit coupling", "program": "dft", "known_error": "In our tests on 54 crystals with direct gaps over 1.2 eV, it missed the refractive index measured below the gap by 3% on average, while Abbe numbers were about a quarter too high, and absorption near the edge was often only half the measured."}, "notes": ["Local fields, which are strong in a molecule or a molecular ion, would lower the index most along its bonds, and can halve the birefringence, though they hardly changed a carbonate's.", "The remaining notes are on the crystal's structure and ground state.", "The gap in r²SCAN is typically 20 to 30% too narrow, by our tests."], "structure": {"cell": {"a": 8.907, "b": 6.318, "c": 10.511, "beta": 109.75}, "sites": [["K", "8f", 0.1365, 0.1603, 0.1346], ["H", "8f", 0.0354, 0.4168, 0.691], ["C", "8f", 0.2302, 0.3244, 0.5523], ["O", "4e", 0, 0.4891, 0.25], ["O", "8f", 0.1167, 0.2665, 0.5904], ["O", "8f", 0.1857, 0.0139, 0.4084]], "relaxed_in": "r²SCAN", "starting_structure": "a calculated one from the Materials Project"}, "values": {"refractive_index_at_long_wavelengths": 1.53, "electronic_permittivity": 2.35, "refractive_index_at_589_nm": 1.55, "refractive_index_at_589_nm_by_polarisation": {"at 36° from c": 1.47, "along b": 1.55, "at 16° from a": 1.61}, "birefringence_at_long_wavelengths": 0.126, "birefringence_at_589_nm": 0.133, "abbe_number": 59, "onset_of_direct_absorption_at_1_per_μm_eV": 5.48, "onset_above_band_gap_eV": 0.14, "onset_of_direct_absorption_at_10_per_μm_eV": 6.8, "direct_absorption_at_589_nm_per_μm": 0, "efficiency_of_an_ideal_solar_cell_0.5_μm_thick_by_direct_absorption_percent": 0.0}, "ground_state": {"method": "r²SCAN", "program": "dft", "energy_above_hull_meV_per_atom": 46, "magnetic_order": "none"}, "notes_on_the_results": {"notes": ["Every transition is moved up by 1.36 eV, which makes the least direct gap 5.37 eV, as in HSE06. The band gap in HSE06 is 5.33 eV, and without phonons nothing is absorbed between the two.", "The transition across r²SCAN's least direct gap, at Γ, is weak: its Kane energy 2|p|²/m is 0.01 eV, as a mean over polarisations. The first transition at that point whose mean Kane energy is 1 eV or more lies 1.55 eV higher.", "Some polarisation reaches 1 per μm at 5.45 eV, and each has done so by 6.60 eV. But they don't all reach it at once until 6.85 eV.", "Up to 12 eV, the mean ε₂, smoothed, has peaks of 3.0 at 7.1 eV, 2.3 at 9.7 eV and 3.0 at 10.3 eV.", "The onsets share the error of HSE06's gap. In our tests on crystals other than halides to which it gave 4 to 6 eV, HSE06 missed 14 measured band gaps by 0.4 eV on average, nearly always too narrow, and 28 edges of absorption by as much, either way."]}, "run_times": {"this_property": ["HSE06 single point with band energies (22 atoms, 30 k-points, bands at 5 k-points): 19 s on 16 vCPUs (AMD EPYC).", "r²SCAN single point with independent-particle optics, 2 runs (22 atoms, 75 k-points): 21 s (1 k-point for the optics, 37 empty bands) and 5.8 min (62 empty bands) on 4 vCPUs (AMD EPYC).", "Together these used 30 vCPU-minutes."]}}